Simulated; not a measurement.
{"formula": "Y8Ge3AsTe4", "space_group": "R-3m", "property": "optical response and colour of a metal", "method": {"name": "r²SCAN+rVV10", "program": "dft", "known_error": "In our tests on 21 metals, its reflectance near 633 nm missed the measured one by 4 percentage points in the median, but by 19 to 28 in copper, TiN and AuAl₂, and in an earlier test by 38 in VN."}, "notes": ["The spectrum is that of independent particles, without local fields or spin–orbit coupling. The free electrons' damping isn't calculated, but taken as 0.1 eV. The transitions between bands are smeared by 0.1 eV, and their lifetimes, which would smooth peaks and dips, are left out.", "A reflectance is a flat surface's at normal incidence, and the colour is that of its mirror reflection in daylight. They and ε are means over polarisations. The film is free-standing and has that mean ε, and the sunlight is AM1.5G. The sphere is far smaller than the wavelength, and a value for a range is a mean over photon energy.", "The lowest plasmon is taken as the first energy at which ε₁ rises through zero with an ε₂ under 2, or under 5 if that zero is sharp. The strongest peak of energy loss can lie far higher."], "structure": {"cell": {"a": 8.446, "c": 21.154}, "sites": [["Y", "6c", 0, 0, 0.24], ["Y", "18h", 0.1651, 0.8349, 0.0937], ["Ge", "9d", 0.5, 0, 0.5], ["As", "3b", 0, 0, 0.5], ["Te", "3a", 0, 0, 0], ["Te", "9e", 0.5, 0, 0]], "relaxed_in": "r²SCAN+rVV10", "starting_structure": "a calculated one from the Alexandria database"}, "values": {"unscreened_plasma_energy_of_free_electrons_eV": 2.72, "least_unscreened_plasma_energy_over_polarisations_eV": 2.53, "polarisation_of_plasmon_and_onset": "across c", "lowest_plasmon_eV": 0.72, "interband_onset_eV": null, "width_of_clear_window_above_plasmon_eV": 0.06, "reflectance_percent": {"450 nm": 33, "550 nm": 36, "633 nm": 38, "650 nm": 38}, "permittivity_at_633_nm": {"ε1": 7.7, "ε2": 11}, "interband_ε2": {"0.5 eV": 0.58, "0.75 eV": 0.59, "1 eV": 2.5, "1.25 eV": 7.1, "1.5 eV": 12, "2 eV": 11, "3 eV": 8.6, "5 eV": 10}, "colour_CIELAB": {"L*": 67, "a*": 2, "b*": 4, "C*": 4}, "sunlight_absorbed_by_an_opaque_piece_percent": 64, "daylight_through_a_10_nm_film_percent": 40, "width_of_hyperbolic_range_eV": 0.0, "absorption_of_a_small_sphere_in_water_um2_per_um3": {"400 to 700 nm": 13, "700 to 1350 nm": 4.0}, "mean_interband_ε2_from_800_to_2500_nm": 4.4}, "ground_state": {"method": "r²SCAN+rVV10", "program": "dft", "energy_above_hull_meV_per_atom": 0, "magnetic_order": "none"}, "notes_on_the_results": {"notes": ["The free electrons' plasma energy is 2.72 eV (2.8 across c and 2.5 along c). The plasmon is given for light polarised across c, where the crystal conducts best. With the transitions between bands, the lowest plasmon lies at 0.72 eV, where that polarisation's ε₁ rises through zero and ε₂, with the free electrons' part, is 2.7. With such a loss a zero counts only if its width is under a fifth of its energy, and this one's width is 0.09 eV, which depends on the assumed damping. By axis, the lowest plasmons are: 0.72 eV across c and 0.68 eV along c.", "Up to 8 eV, the mean ε₂ of the transitions between bands has local peaks of 12 at 1.6 eV and 10 at 5.2 eV. For light polarised across c, the ε₂ of the transitions between bands is already over 1 at 0.3 eV, the lowest energy that is looked at, so no onset is given. But it falls under 1 higher up. Counting only energies below 5 eV, it stays there longest from 0.45 eV, and that stretch ends at 0.78 eV. It stays under 1 from the plasmon up to 0.78 eV, which is a clear window of 0.06 eV, less than the transitions are smeared by.", "Between 0.5 and 5 eV, a small sphere of it in water absorbs with its most prominent peak at 0.66 eV, where its cross-section for each volume is 20 μm² per μm³ and ε is −3.5 + 3.1i for the polarisation that absorbs most. By 5 eV that cross-section has risen further, to 40. The sphere's plasmon needs ε₁ near −3.5 and a small ε₂.", "From 5.38 eV to 5.93 eV, ε₁ is negative for one polarisation and positive for another. But to count as hyperbolic it has to be larger in size than ε₂ in both, and no such range is 0.05 eV wide. Within that stretch it comes nearest at 5.48 eV, where ε is −1.2 + 11i across c and 0.84 + 7.9i along c."]}, "run_times": {"this_property": ["r²SCAN+rVV10 single point with independent-particle optics (16 atoms, 5×5×5 k-mesh, 266 bands, k·p interpolation between the k-points): 47 s on 16 vCPUs (AMD EPYC)."]}}